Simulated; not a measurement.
{"series": "A molecule breaks one of a surface atom's bonds (the etchant: HF; the proton's relay: H₂O; the surface: Si(100)-(2×1), with one H on each dimer atom; the site: 1; the atom's end groups: F; the atom's bonds to the solid: 3; the kind of bond: one to the solid)", "what_changes": "the bond", "about": "These values are gathered from the members' own records, and the series may have further members that aren't given here. A pair of members is compared in the methods that have both. The methods disagree on it if two put it in opposite orders, each by more than any stated margin, and it's otherwise too close to tell if one is within that margin. Signs are counted likewise. A percentage is null where the mean size is within the margin. Agreement between methods doesn't show that they're right.", "quantities": [{"quantity": "the adsorption energy, in eV", "methods_and_checks": ["Plane-wave PAW DFT on slabs in the DFT code, with no zero-point terms. A learned potential proposed the structures, r²SCAN+rVV10 converged them, and any other method is a single point on those. Where 17 saddles from the same search were set against experiments, mostly for small molecules on silicon and metals, r²SCAN+rVV10's energy from the gas was off by 0.38 eV on average (70% of their mean size), and too low in 16. Against seven measured activation energies of eliminations from silanes, halodisilanes and germanes in the gas, r²SCAN+rVV10 with zero-point terms was off by 0.18 eV on average (8%), and missed our mark on the changes between like reactions (0.28 eV off, or about 100% of their mean size). On those molecules ωB97M-V (7%) and CCSD(T) (5%) met our marks. The highest step of one atom's removal didn't predict the measured activation energies of eight whole etches of Si and SiO₂, and missed our mark. Three of those, all by halogens or their atoms, had a stage for which no path to a stable product was found, and the other five were off by 0.8 eV on average (about 80%). RPBE has no dispersion term, so can put a state that dispersion binds, as it does a large adsorbed molecule, far too high. The methods' agreement is therefore also counted without it. A value “on a cluster” is a hybrid's on the slab, corrected to the named method on a cluster that is cut from it, and so isn't independent of that hybrid's."], "members": [{"member": "to *Si (a back bond)", "note": "Its own record lists a doubt. Its path starts with one bond already parted, for which no saddle was located.", "r²SCAN+rVV10": -0.91, "CCSD(T) on a cluster": -0.8, "HSE06-D3(BJ)": -0.81, "rev-vdW-DF2": -0.83, "RPBE": -0.28, "ωB97M-V": -0.86}, {"member": "to *SiH (a dimer bond)", "note": "Its own record lists a doubt.", "r²SCAN+rVV10": -0.91, "CCSD(T) on a cluster": -0.81, "HSE06-D3(BJ)": -0.81, "rev-vdW-DF2": -0.83, "RPBE": -0.28, "ωB97M-V": -0.86}], "agreement": {"margin": 0.03, "all methods but CCSD(T) on a cluster and RPBE": {"on_each_member's_sign": {"agree": 2, "disagree": 0}, "on_each_pair's_order": {"agree": 0, "disagree": 0, "too_close_to_tell": 1}}, "all methods": {"on_each_member's_sign": {"agree": 2, "disagree": 0}, "on_each_pair's_order": {"agree": 0, "disagree": 0, "too_close_to_tell": 1}}, "HSE06-D3(BJ) against r²SCAN+rVV10": {"on_each_member's_sign": {"agree": 2, "disagree": 0}, "on_each_pair's_order": {"agree": 0, "disagree": 0, "too_close_to_tell": 1}, "mean_difference": 0.1, "mean_absolute_difference_as_percent_of_the_mean_size": 11.0, "mean_absolute_difference_in_changes_between_members_as_percent_of_their_mean_size": null}, "rev-vdW-DF2 against r²SCAN+rVV10": {"on_each_member's_sign": {"agree": 2, "disagree": 0}, "on_each_pair's_order": {"agree": 0, "disagree": 0, "too_close_to_tell": 1}, "mean_difference": 0.08, "mean_absolute_difference_as_percent_of_the_mean_size": 8.8, "mean_absolute_difference_in_changes_between_members_as_percent_of_their_mean_size": null}, "ωB97M-V against r²SCAN+rVV10": {"on_each_member's_sign": {"agree": 2, "disagree": 0}, "on_each_pair's_order": {"agree": 0, "disagree": 0, "too_close_to_tell": 1}, "mean_difference": 0.05, "mean_absolute_difference_as_percent_of_the_mean_size": 5.5, "mean_absolute_difference_in_changes_between_members_as_percent_of_their_mean_size": null}, "CCSD(T) on a cluster against r²SCAN+rVV10": {"on_each_member's_sign": {"agree": 2, "disagree": 0}, "on_each_pair's_order": {"agree": 0, "disagree": 0, "too_close_to_tell": 1}, "mean_difference": 0.105, "mean_absolute_difference_as_percent_of_the_mean_size": 11.5, "mean_absolute_difference_in_changes_between_members_as_percent_of_their_mean_size": null}, "RPBE against r²SCAN+rVV10": {"on_each_member's_sign": {"agree": 2, "disagree": 0}, "on_each_pair's_order": {"agree": 0, "disagree": 0, "too_close_to_tell": 1}, "mean_difference": 0.63, "mean_absolute_difference_as_percent_of_the_mean_size": 69.2, "mean_absolute_difference_in_changes_between_members_as_percent_of_their_mean_size": null}}}, {"quantity": "the reaction energy, in eV", "methods_and_checks": ["Plane-wave PAW DFT on slabs in the DFT code, with no zero-point terms. A learned potential proposed the structures, r²SCAN+rVV10 converged them, and any other method is a single point on those. Where 17 saddles from the same search were set against experiments, mostly for small molecules on silicon and metals, r²SCAN+rVV10's energy from the gas was off by 0.38 eV on average (70% of their mean size), and too low in 16. Against seven measured activation energies of eliminations from silanes, halodisilanes and germanes in the gas, r²SCAN+rVV10 with zero-point terms was off by 0.18 eV on average (8%), and missed our mark on the changes between like reactions (0.28 eV off, or about 100% of their mean size). On those molecules ωB97M-V (7%) and CCSD(T) (5%) met our marks. The highest step of one atom's removal didn't predict the measured activation energies of eight whole etches of Si and SiO₂, and missed our mark. Three of those, all by halogens or their atoms, had a stage for which no path to a stable product was found, and the other five were off by 0.8 eV on average (about 80%). RPBE has no dispersion term, so can put a state that dispersion binds, as it does a large adsorbed molecule, far too high. The methods' agreement is therefore also counted without it. A value “on a cluster” is a hybrid's on the slab, corrected to the named method on a cluster that is cut from it, and so isn't independent of that hybrid's."], "members": [{"member": "to *Si (a back bond)", "note": "Its own record lists a doubt.", "r²SCAN+rVV10": -0.87, "CCSD(T) on a cluster": -0.79, "HSE06-D3(BJ)": -0.64, "rev-vdW-DF2": -0.74, "RPBE": -0.33, "ωB97M-V": -0.89}, {"member": "to *SiH (a dimer bond)", "note": "Its own record lists a doubt.", "r²SCAN+rVV10": -1.59, "CCSD(T) on a cluster": -1.57, "HSE06-D3(BJ)": -1.38, "rev-vdW-DF2": -1.43, "RPBE": -0.97, "ωB97M-V": -1.64}], "agreement": {"margin": 0.03, "all methods but CCSD(T) on a cluster and RPBE": {"on_each_member's_sign": {"agree": 2, "disagree": 0}, "on_each_pair's_order": {"agree": 1, "disagree": 0}}, "all methods": {"on_each_member's_sign": {"agree": 2, "disagree": 0}, "on_each_pair's_order": {"agree": 1, "disagree": 0}}, "HSE06-D3(BJ) against r²SCAN+rVV10": {"on_each_member's_sign": {"agree": 2, "disagree": 0}, "on_each_pair's_order": {"agree": 1, "disagree": 0}, "mean_difference": 0.22, "mean_absolute_difference_as_percent_of_the_mean_size": 17.9, "mean_absolute_difference_in_changes_between_members_as_percent_of_their_mean_size": 2.8}, "rev-vdW-DF2 against r²SCAN+rVV10": {"on_each_member's_sign": {"agree": 2, "disagree": 0}, "on_each_pair's_order": {"agree": 1, "disagree": 0}, "mean_difference": 0.145, "mean_absolute_difference_as_percent_of_the_mean_size": 11.8, "mean_absolute_difference_in_changes_between_members_as_percent_of_their_mean_size": 4.2}, "ωB97M-V against r²SCAN+rVV10": {"on_each_member's_sign": {"agree": 2, "disagree": 0}, "on_each_pair's_order": {"agree": 1, "disagree": 0}, "mean_difference": -0.035, "mean_absolute_difference_as_percent_of_the_mean_size": 2.8, "mean_absolute_difference_in_changes_between_members_as_percent_of_their_mean_size": 4.2}, "CCSD(T) on a cluster against r²SCAN+rVV10": {"on_each_member's_sign": {"agree": 2, "disagree": 0}, "on_each_pair's_order": {"agree": 1, "disagree": 0}, "mean_difference": 0.05, "mean_absolute_difference_as_percent_of_the_mean_size": 4.1, "mean_absolute_difference_in_changes_between_members_as_percent_of_their_mean_size": 8.3}, "RPBE against r²SCAN+rVV10": {"on_each_member's_sign": {"agree": 2, "disagree": 0}, "on_each_pair's_order": {"agree": 1, "disagree": 0}, "mean_difference": 0.58, "mean_absolute_difference_as_percent_of_the_mean_size": 47.2, "mean_absolute_difference_in_changes_between_members_as_percent_of_their_mean_size": 11.1}}}]}